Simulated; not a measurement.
{"formula": "Y2Pd3Ga4", "space_group": "Cmce", "property": "optical response and colour of a metal", "method": {"name": "r²SCAN", "program": "dft", "known_error": "In our tests on 21 metals, its reflectance near 633 nm missed the measured one by 4 percentage points in the median, but by 19 to 28 in copper, TiN and AuAl₂, and in an earlier test by 38 in VN."}, "notes": ["The spectrum is that of independent particles, without local fields or spin–orbit coupling. The free electrons' damping isn't calculated, but taken as 0.1 eV. The transitions between bands are smeared by 0.1 eV, and their lifetimes, which would smooth peaks and dips, are left out.", "A reflectance is a flat surface's at normal incidence, and the colour is that of its mirror reflection in daylight. They and ε are means over polarisations. The film is free-standing and has that mean ε, and the sunlight is AM1.5G. The sphere is far smaller than the wavelength, and a value for a range is a mean over photon energy.", "The lowest plasmon is taken as the first energy at which ε₁ rises through zero with an ε₂ under 2, or under 5 if that zero is sharp. The strongest peak of energy loss can lie far higher. Over 8 eV ε₁ often grazes zero, so the plasmon can be many eV wide, and another zero could have counted. Its energy hasn't been tested against measurement."], "values": {"unscreened_plasma_energy_of_free_electrons_eV": 3.23, "least_unscreened_plasma_energy_over_polarisations_eV": 2.82, "polarisation_of_plasmon_and_onset": "along a", "lowest_plasmon_eV": 13.71, "interband_onset_eV": null, "reflectance_percent": {"450 nm": 46, "550 nm": 55, "633 nm": 64, "650 nm": 65}, "permittivity_at_633_nm": {"ε1": -9.2, "ε2": 13}, "interband_ε2": {"0.5 eV": 93, "0.75 eV": 81, "1 eV": 49, "1.25 eV": 31, "1.5 eV": 22, "2 eV": 13, "3 eV": 9.2, "5 eV": 7.2}, "plasmonic_quality_−ε1/ε2_at_633_nm": 0.69, "colour_CIELAB": {"L*": 80, "a*": 3, "b*": 10, "C*": 10}, "sunlight_absorbed_by_an_opaque_piece_percent": 35, "daylight_through_a_10_nm_film_percent": 35, "width_of_hyperbolic_range_eV": 0.0, "absorption_of_a_small_sphere_in_water_um2_per_um3": {"400 to 700 nm": 23, "700 to 1350 nm": 4.5}, "mean_interband_ε2_from_800_to_2500_nm": 52}, "structure": {"cell": {"a": 5.717, "b": 15.063, "c": 7.528}, "sites": [["Y", "8f", 0, 0.11, 0.4088], ["Pd", "4a", 0, 0, 0], ["Pd", "8e", 0.25, 0.2685, 0.25], ["Ga", "8e", 0.25, 0.439, 0.25], ["Ga", "8f", 0, 0.178, 0.0196]], "relaxed_in": "r²SCAN", "starting_structure": "a calculated one from the Alexandria database"}, "ground_state": {"method": "r²SCAN", "program": "dft", "energy_above_hull_meV_per_atom": 51, "magnetic_order": "none"}, "notes_on_the_results": {"notes": ["The free electrons' plasma energy is 3.23 eV (3.6 along a, 3.2 along b and 2.8 along c). The plasmon is given for light polarised along a, where the crystal conducts best. That polarisation's ε₁ first rises through zero at 3.41 eV, but with an ε₂ of 9.1 that is too damped to count as a plasmon. The lowest zero that is sharp, or has little loss, is the plasmon at 13.71 eV.", "For light polarised along a, the ε₂ of the transitions between bands is already over 1 at 0.3 eV, the lowest energy that is looked at, so no onset is given. A clear window, in which it stays under 1 just above the plasmon, is looked for only where the plasmon lies under 5 eV.", "At 633 nm, by axis, ε is −4.9 + 13i along a, −9.9 + 13i along b and −13 + 14i along c. Depending on the polarisation, it reflects 56% along a, 66% along b and 70% along c, a contrast of 14 points.", "The absorption of a small sphere of it in water has no strong, clear peak between 0.5 and 5 eV, but rises to 65 μm² per μm³ by 5 eV. The sphere's plasmon needs ε₁ near −3.5 and a small ε₂.", "From 5.68 eV to 6.46 eV, ε₁ is negative for one polarisation and positive for another, and that is the widest of several such stretches. But to count as hyperbolic it has to be larger in size than ε₂ in both, and no such range is 0.05 eV wide. Within that stretch it comes nearest at 5.84 eV, where ε is −1.2 + 6.0i along a, 0.44 + 5.8i along b and −1.3 + 6.6i along c."]}, "run_times": {"this_property": ["r²SCAN single point with independent-particle optics (18 atoms, 192 k-points, 96-point k-mesh for the optics, 275 bands, k·p interpolation between the k-points): 1.9 min on 16 vCPUs (Intel Xeon)."]}}